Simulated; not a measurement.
{"formula": "Mg2SiO4", "space_group": "Fd-3m", "property": "lattice thermal conductivity", "of": {"temperature_K": 300}, "method": {"name": "the phonons' Boltzmann equation with three-phonon, four-phonon and isotope scattering, and wave-like tunnelling between branches, on forces from r²SCAN", "program": "The DFT code, phono3py 4.13 and FourPhonon 1.3, with our own scripts for the force constants", "known_error": "In our test of r²SCAN near 300 K on 44 crystals that are bonded in three dimensions, it lay typically 13% above single crystals' measured values and 50% above polycrystals', and one in ten was off by a factor of 2."}, "notes": ["The crystal is taken as perfectly ordered, and any mixing of its elements on one kind of site, as in a solid solution, would usually lower the conductivity, and greatly if their masses differ widely.", "The conductivity is a mean over directions, for the perfect lattice as it is at 0 K, whether or not that survives to this temperature.", "The force constants were fitted to the forces in 44 randomly displaced supercells, with Born charges found by perturbation theory with r²SCAN.", "The strongest bonds set the cubic forces' share, which says little of a loosely held atom.", "The carriers' medians are weighted by the heat that each mode carries, and that of the free path needn't be the product of the other two. These medians follow whichever modes still carry the heat, so more scattering can raise them.", "Branches are counted from the lowest at each wavevector.", "The phonons' mesh has 729 wavevectors, and a listed mode's share of the heat is that of all its equivalent wavevectors together. The modes nearest Γ also stand for the longer waves that the mesh misses, so their shares, and those of the lowest frequencies, depend on the mesh.", "Tunnelling between branches is in the conductivity, and is left out of the shares of the heat and of the medians.", "The grains' walls are taken to scatter every phonon.", "Wavevectors q are in the reciprocal axes of the conventional cell.", "The remaining notes are on the crystal's structure and ground state.", "A real form can lie above another if it is made at high pressure or temperature. DFT can also misrank two forms, as r²SCAN puts rutile above anatase, and hcp Co above bcc.", "The gap in r²SCAN is typically 20 to 30% too narrow, by our tests."], "structure": {"origin_choice": 2, "cell": {"a": 8.061}, "sites": [["Mg", "16c", 0, 0, 0], ["Si", "8b", 0.375, 0.375, 0.375], ["O", "32e", 0.2558, 0.2558, 0.2558]], "relaxed_in": "r²SCAN", "starting_structure": "a calculated one from the Materials Project"}, "values": {"conductivity_W_per_m_K": 33, "isotopically_pure_conductivity_W_per_m_K": 34, "conductivity_in_100_nm_grains_W_per_m_K": 19, "frequency_below_which_heat_is_carried_in_100_nm_grains_cm-1": {"50%": 197, "90%": 379}, "percent_of_heat_by_the_lowest_three_branches_in_100_nm_grains": 57, "lattice_thermal_diffusivity_mm2_per_s": 11, "isochoric_heat_capacity_MJ_per_m3_K": 2.91, "heat_carriers": {"median_free_path_nm": 61, "median_speed_km_per_s": 5.8, "median_lifetime_ps": 10.0, "percent_of_heat_capacity_that_carries_half_the_heat": 1.3}, "frequency_below_which_heat_is_carried_cm-1": {"50%": 141, "90%": 325}, "percent_of_heat_by_frequency_cm-1": {"0 to 50": 6, "50 to 100": 31, "100 to 150": 17, "150 to 200": 16, "200 to 250": 9, "250 to 300": 9, "300 to 350": 5, "350 to 400": 4, "over 400": 4}, "percent_of_heat_by_branch": {"1": 20, "2": 32, "3": 20, "4": 2, "5": 3, "6": 4, "7 to 42": 17}, "modes_that_carry_the_most_heat": [{"branch": 3, "at": "q = (1/9, 1/9, 1/9)", "equivalent_wavevectors": 8, "frequency_cm-1": 82, "speed_km_per_s": 10, "lifetime_ps": 48, "percent_of_heat": 9.3}, {"branch": 1, "at": "q = (2/9, 0, 0)", "equivalent_wavevectors": 6, "frequency_cm-1": 57, "speed_km_per_s": 6.1, "lifetime_ps": 91, "percent_of_heat": 4.5}, {"branch": 2, "at": "q = (2/9, 0, 0)", "equivalent_wavevectors": 6, "frequency_cm-1": 57, "speed_km_per_s": 6.1, "lifetime_ps": 91, "percent_of_heat": 4.5}, {"branch": 2, "at": "q = (2/9, 2/9, 0)", "equivalent_wavevectors": 12, "frequency_cm-1": 81, "speed_km_per_s": 6.2, "lifetime_ps": 52, "percent_of_heat": 4.4}, {"branch": 2, "at": "q = (1/3, 1/9, 1/9)", "equivalent_wavevectors": 24, "frequency_cm-1": 91, "speed_km_per_s": 5.7, "lifetime_ps": 24, "percent_of_heat": 3.2}, {"branch": 1, "at": "q = (1/9, 1/9, 1/9)", "equivalent_wavevectors": 8, "frequency_cm-1": 46, "speed_km_per_s": 5.8, "lifetime_ps": 44, "percent_of_heat": 2.8}, {"branch": 2, "at": "q = (1/9, 1/9, 1/9)", "equivalent_wavevectors": 8, "frequency_cm-1": 46, "speed_km_per_s": 5.8, "lifetime_ps": 44, "percent_of_heat": 2.8}, {"branch": 3, "at": "q = (1/3, 1/9, 1/9)", "equivalent_wavevectors": 24, "frequency_cm-1": 150, "speed_km_per_s": 9.4, "lifetime_ps": 7.7, "percent_of_heat": 2.7}], "heat_capacity_weighted_anharmonic_linewidth_percent_of_frequency": 0.79, "cubic_forces_at_classical_thermal_displacements_percent_of_harmonic": 13, "four_phonon_percent_of_heat_carrying_phonons_scattering": 4, "tunnelling_percent_of_conductivity": 2}, "measured": ["Measured on Mg2SiO4 (forsterite, Pnma): thermal conductivity 5.12 W/(m K).", "Measured on Mg2SiO4 (forsterite, Pnma): thermal conductivity 5.13 W/(m K) (295 K).", "Measured on Mg2SiO4 (forsterite, Pnma): thermal conductivity 5.573 W/(m K)."], "ground_state": {"method": "r²SCAN", "program": "dft", "energy_above_hull_meV_per_atom": 55, "magnetic_order": "none"}, "notes_on_the_results": {"notes": ["The conductivity would be 4% higher without four-phonon scattering, and 1% lower in the relaxation-time approximation.", "Our own correction for the longest sound waves, which phono3py's mesh samples poorly, gives 13% of the conductivity.", "Tunnelling isn't calculated again for the mean values without four-phonon scattering, with one isotope of each element and in grains, but is held at 0.65 W/(m K).", "By the fitted force constants, the lowest optical mode at Γ is 210 cm⁻¹, with 84% of its kinetic energy on Mg and 16% on O; and the lowest mode of the waves that double the cell, at L, is 188 cm⁻¹, moving the atoms mostly across the wavevector, with 44% of its kinetic energy on O, 29% on Mg and 27% on Si.", "A separate calculation of its harmonic spectrum, by frozen waves, found no imaginary mode at its own wavevectors.", "The remaining notes are on the crystal's structure and ground state.", "The crystal lies 55 meV per atom above another structure of this formula, a measured one (COD 9014297) in space group Pnma."]}, "run_times": {"this_property": ["Drawing of randomly displaced supercells: 1 s on 4 vCPUs (AMD EPYC).", "r²SCAN single point, 16 runs: from 13 s (42 atoms, 9 k-points) to 24 s (56 atoms, 9 k-points) on 4 vCPUs (AMD EPYC), summing to 4.8 min.", "r²SCAN single point, 32 runs: from 7 s (70 atoms, 6 k-points) to 17 s (56 atoms, 12 k-points) on 16 vCPUs (AMD EPYC), summing to 5.3 min.", "r²SCAN DFPT permittivity and Born charges with their ground state (14 atoms, 4×4×4 k-mesh, further k-points of its own for the field's response): 17 s on 4 vCPUs (Intel Xeon Platinum 8175M).", "phono3py and FourPhonon, phonon Boltzmann transport with three-phonon scattering and randomly sampled four-phonon processes, after a fit of force constants to given forces (14 atoms, 729 three-phonon q-points): 85 s on 16 vCPUs (Intel Xeon).", "Together these used 2.1 vCPU-hours."]}}